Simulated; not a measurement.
{"material": "amorphous Zr₃₆Ta₃₀Ge₂₂Te₁₂ oxide", "nominal_atomic_percent": {"Ge": 6.98, "O": 68.25, "Ta": 9.52, "Te": 3.81, "Zr": 11.43}, "how_its_cells_were_made": "The learned potential PET-MAD-S 1.6 cooled 6 melts of about 104 atoms (starting temperature 4000 to 4400 K) at 88 to 98 K/ps, with its pressure corrected to DFT's, to 45% of their starting temperature, and then to 300 K in a few ps. VASP, in r²SCAN+rVV10 without spin, then relaxed each glass's atoms and volume at 0 K. Springs kept the hot anions from pairing. So fast a quench leaves more disorder than a real glass has, and the composition may really crystallise or unmix.", "cell": "Number 1 of 6. One cell's values scatter about the glass's.", "atoms_in_the_cell": {"Ge": 7, "O": 69, "Ta": 10, "Te": 4, "Zr": 11}, "structure": {"method": "A learned potential's quench, last relaxed in r²SCAN+rVV10 by our DFT code.", "cubic_cell_side_angstrom": 11.289, "positions_angstrom": {"Ge": [[5.93, 11.24, 7.55], [4.08, 5.02, 8.05], [8.43, 9.41, 0.38], [6.3, 7.27, 10.58], [10.07, 1.38, 0.35], [4.45, 5.51, 0.97], [3.72, 11.27, 5.46]], "O": [[6.22, 1.82, 2.2], [7.05, 4.15, 7.99], [8.99, 4.13, 5.75], [9.5, 6.3, 4.05], [9.07, 8.95, 2.03], [9.45, 2.56, 8.39], [0.54, 5.22, 10.65], [10.96, 2.62, 3.98], [5.38, 1.41, 10.59], [10.79, 4.81, 7.42], [11.06, 10.62, 4.14], [0.4, 4.98, 4.85], [7.21, 5.43, 2.18], [4.15, 10.39, 0.13], [4.36, 3.91, 6.74], [8.5, 3.5, 3.02], [7.24, 7.28, 9.14], [6.51, 5.53, 5.81], [4.12, 11.11, 7.14], [0.84, 8.05, 11.02], [4.9, 3.94, 1.57], [5.88, 10.08, 2.71], [2.84, 8.64, 1.86], [7.05, 3.56, 10.62], [8.72, 6.22, 7.15], [3.96, 9.78, 4.52], [8.32, 9.81, 4.47], [1.23, 2.89, 9.1], [0.64, 11.14, 8.2], [7.37, 10.75, 0.37], [4.43, 1.41, 4.78], [9.85, 9.84, 6.76], [5.43, 10.34, 9.05], [5.04, 6.43, 7.96], [1.99, 0.1, 5.51], [6.3, 10.85, 5.79], [5.87, 1.8, 7.79], [3.01, 5.91, 0.06], [5.78, 3.81, 4.18], [10.53, 0.74, 10.05], [4.93, 7.48, 4.66], [7.17, 7.55, 3.58], [10.02, 6.51, 0.89], [2.45, 5.34, 8.54], [2.53, 9.51, 9.6], [11.01, 7.47, 6.17], [10.06, 11.22, 1.39], [4.36, 6.44, 2.5], [3.74, 1.2, 1.81], [4.75, 8.01, 10.62], [0.16, 2.29, 0.91], [1.52, 11.26, 0.09], [9.74, 9.28, 10.55], [2.56, 3.02, 0.22], [8.8, 0.87, 3.69], [4.28, 3.91, 9.51], [0.18, 8.59, 8.56], [5.86, 5.72, 11.23], [8.64, 2.23, 0.65], [10.33, 1.16, 6.06], [9.3, 5.11, 9.86], [2.03, 7.43, 4.42], [1.46, 1.08, 2.99], [7.69, 11.16, 7.87], [7.69, 1.95, 5.68], [1.26, 2.51, 6.12], [6.81, 8.34, 6.43], [7.47, 7.89, 0.48], [2.74, 3.64, 3.94]], "Ta": [[5.86, 2.79, 9.51], [10.21, 5.85, 5.74], [0.59, 1.07, 4.68], [6.86, 6.79, 7.3], [3.4, 8.09, 3.59], [1.86, 1.44, 1.14], [9.52, 10.55, 3.12], [9.09, 4.4, 8.21], [9.15, 2.7, 4.48], [2.02, 4.25, 10.13]], "Te": [[3.75, 11.01, 9.68], [0.29, 9.2, 6.81], [10.65, 6.74, 10.44], [1.97, 4.21, 5.55]], "Zr": [[4.42, 2.59, 3.17], [5.63, 0.06, 1.25], [7.21, 3.4, 1.41], [8.49, 11.21, 6.11], [6.27, 9.21, 4.5], [0.28, 10.11, 9.98], [8.64, 6.84, 2.34], [11.22, 1.71, 8.09], [5.99, 5.91, 3.83], [6.31, 3.39, 6.16], [2.89, 8.21, 11.25]]}}, "density": {"method": "The volume that VASP's r²SCAN+rVV10 gave after the learned potential's quench.", "known_error": "It was 4% from the measured density (root mean square) in 45 oxide glasses and dense films.", "g_per_cm3": 5.7}, "thermal_conductivity": {"method": "Calculated by the harmonic theory of Allen and Feldman, in r²SCAN+rVV10 without spin, by our plane-wave PAW DFT code. That relaxed the cell's atoms again at its volume, to 0.003 eV/Å, and found its force constants by perturbation theory, at 500 eV and Γ. They were interpolated to 4×4×4 wavevectors, with the long-ranged forces of the Born charges. A mode's diffusivity sums its couplings to the others by the heat flux, and we gave that sum's delta function a Gaussian's standard deviation of 1.1 meV, which is four spacings of the lower half of the modes. The modes have Bose–Einstein statistics, and the structure is frozen at every temperature. Anharmonicity, the long free paths of sound waves, any electrons' heat and a film's interfaces are left out.", "known_error": "It usually reads low, and it failed its check on films. For about 55 bulk oxide glasses at room temperature, it gave a median 0.8 of the measured value, and 0.65 to 1.1 for eight in ten. About a quarter of those were measured as diffusivities, which we multiplied by our own heat capacities. For 19 oxide and nitride films the median was 0.8 too, but that range was 0.5 to 1.6, and it predicted the changes between one laboratory's films no better than assuming none. In–Zn and In–Ga–Zn oxides read 0.45 to 0.75, and no oxide of Hf or Zr could be checked. Other temperatures are nearly unchecked, and the cold values can be much lower still, as Si₃N₄'s was at 100 K.", "at_300_k_w_per_m_k": 0.681, "along_x_y_and_z_at_300_k_w_per_m_k": [0.649, 0.704, 0.691], "by_temperature_w_per_m_k": {"100 K": 0.361, "150 K": 0.484, "200 K": 0.571, "250 K": 0.634, "300 K": 0.681, "400 K": 0.743, "500 K": 0.779, "600 K": 0.801}}, "dielectric_response": {"method": "Perturbation theory in r²SCAN+rVV10 by our DFT code, on a shifted 2×2×2 mesh, with the ions' part from the harmonic modes at Γ. One soft mode can dominate that part in a cell.", "known_error": "These weren't themselves checked against measurements. In 356 oxide cells both constants were a median 2% above those of a method in VASP, whose static constant erred by about 25% against measured oxides. That one was 1.6 to 1.8 times too high for five of nine films with much La or Zr, and only 0.4 to 0.6 of the four highest measured constants, those of Nb₂O₅, SrTa₂O₆, LaLuO₃ and a bismuth borate.", "electronic_dielectric_constant": 3.96, "static_dielectric_constant": 16.8, "mean_born_charges_e": {"Ge": 3.77, "O": -2.29, "Ta": 5.58, "Te": 4.5, "Zr": 5.28}}, "run_times": ["r²SCAN+rVV10 relaxation, perturbation theory with a field and Allen–Feldman sums in our DFT code (101 atoms): 696 s on 16 vCPUs (AMD EPYC)."]}